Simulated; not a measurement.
{"property": "core-level binding energies and their shifts (XPS)", "surface": "bare MgO(100)", "species": "Hhfac (hexafluoroacetylacetone (enol)), adsorbed whole. 1 of its O is bonded to 1 Mg of the surface; 1 of its C is bonded to 1 O of the surface; 1 of its C is bonded to 1 Mg of the surface; 1 of its F is bonded to 1 Mg of the surface. Within the adsorbate 1 O–H bond opened and 1 O–H bond formed. Within the slab 1 Mg–O bond opened.", "structure_from": "r²SCAN+rVV10 in our DFT code relaxed it, after a search with a learned potential. It's the lowest structure found in which the adsorbate stays whole, but the search also met a lower product of a reaction. In that functional it lies at -1.41 eV from the clean slab and the free adsorbate.", "series": ["Core levels after adsorption of Hhfac on bare oxides, changing the oxide"], "slab": "The slab was cut from the bulk crystal, with 3 planes, of which the lowest is held. Its back is bare and relaxed. Here its cell has 48 Mg, 50 O, 5 C, 6 F and 2 H in all, on 1.41 nm², which makes 0.71 of the added species per nm².", "definition": "A binding energy is the energy that takes one electron out of that atom's core shell, with the other electrons relaxed and the nuclei held, as in the main line of an X-ray photoelectron spectrum (XPS). It counts from the clean face's vacuum level, with the substrate's own lines held where they are on the clean face, as spectra are aligned in practice. A measured spectrum counts from the sample's Fermi level, and so lies several eV lower, so it's the distances between the lines here, the substrate's included, that compare with one. A shift is this line less the other, so that a positive one is a higher binding energy. Its initial-state part is the change in the depth of the shell's Kohn–Sham level without a hole, and its final-state part is the rest, which is negative where the hole is better screened. Satellites, multiplets and vibrations are left out.", "method": "Plane-wave PAW DFT in VASP 6.6.1, in r²SCAN, HSE06 and PBEsol, all on that one structure, with a cutoff of 450 eV, real-space projectors, Gaussian smearing of 0.05 eV, the Γ point, and the Coulomb kernel cut off across the vacuum. The PAW files are Mg_GW, O, C, F and H. Each energy is the difference of two self-consistent total energies, with and without the hole (ΔSCF). The hole is spherical and has no spin, and the rest of the core is frozen. The runs have no spin. The electron leaves the slab. Our own classical correction turns the thin slab, with a hole in every cell, into a thick solid with one hole. It treats the hole as a charge in a layered dielectric (after Komsa and Pasquarello, Phys. Rev. Lett. 110, 095505, 2013), whose permittivity is the slab's own answer to a field in r²SCAN. With a hole the bands' fillings are held, with few or no empty bands, so VASP's warnings of too few bands and of their order are expected. The energy is minimised until a step gains under 3 meV, or for at most 16 steps (twice, if those still gain over 30), in PBEsol from the ground state's orbitals, and then in each other functional from the last one's. That aims at the state which grows out of the ground state, though where the hole pulls an empty level down, electrons can drift into it. Charges are Bader's, from critic2, and count the hole's own. They're only a rough guide to a shift, since a hole makes its atom's basin swell, and the border between two atoms of one element moves easily. So a species' gain of Bader electrons overstates what the hole draws from the slab, most of all where its atom is bonded to the surface. A bond here is a distance within about 0.4 Å of the sum of two covalent radii.", "scale": "The calculation gives only differences, so each functional is made to match one measured line of each element, which no shift depends on: F 1s at 694.31 eV in HF gas (as given by Beach, 1985); O 1s at 539.9 eV in H2O gas (as given by Ozaki et al., 2016); C 1s at 290.84 eV in CH4 gas (as given by Wang and Chong, 2025); Mg 2p3/2 at 49.5 eV from the Fermi level in magnesium (as given by the X-Ray Data Booklet), with HSE06 made to match r²SCAN on MgCp2 gas instead. ", "known_errors": "Our lab check was on OH, water and small molecules on oxides, half of them on TiO₂. r²SCAN missed 14 measured shifts between two lines of one element in one sample by 0.30 eV on average, or 11% of their mean size (HSE06 by 0.31 eV and PBEsol by 0.29 eV), and by 1.1 at most, and had the right sign in 14 of the 14 of 0.2 eV or more. It missed 4 distances between lines of unlike elements by 0.34 eV on average, or 0.16% (HSE06 by 0.26 eV and PBEsol by 0.53 eV), and by 0.5 at most. That met our own marks. It had no case like this one, with such a species on this sort of substrate, so these values' errors may be larger. The scale of Mg is set in a metallic crystal, and carries over to other materials less well. On such scales r²SCAN's binding energies of gases were off from measurements by -0.1 to +0.1 eV for Sn, -1.2 to -0.3 eV for Ti, -1.1 to -0.3 eV for Cr, +0.3 to +0.4 eV for Fe and +0.2 to +0.9 eV for Co (at most 0.3%), and no other element was tested. A distance between such a line and another element's has that error too, and shifts between like compounds should be surer. On the molecules by which we chose the PAW files, r²SCAN's shifts differed on average from those of all-electron PySCF, whose whole core relaxes, by 0.03 eV for F (3%; 8 molecules; 0.01 eV in the final-state part alone), 0.03 eV for O (2%; 8 molecules; 0.05 eV in the final-state part alone), 0.05 eV for C (1%; 10 molecules; 0.03 eV in the final-state part alone) and 0.29 eV for Mg (12%; 4 molecules; 0.07 eV in the final-state part alone). In tests on a few insulators and semiconductors, a line moved by 0.03 eV on average and 0.16 at most with the holes twice as far apart, at the same coverage (21 holes, in PBEsol); by 0.03 eV on average and 0.10 at most with a thicker slab (9 holes, in PBEsol); by 0.01 eV on average and 0.08 at most with a finer k-mesh (15 holes, in PBEsol); by 0.03 eV on average and 0.13 at most with a cutoff of 600 eV and exact projectors (9 holes, in r²SCAN). Between our thin slabs of one compound, the distance of the substrate's own lines from each other varies by up to about 0.4 eV (0.7 in SrTiO₃). No shift of a surface species from a free molecule was checked against measurements, and such a one also has the error of the face's vacuum level. The lines are for this coverage, and include the field of the species in the other cells. In three PBEsol tests outside metals, a quarter of the coverage moved a line by 0.14 to 0.37 eV, or 14 to 27% of the species' change to the vacuum level. A line also depends on its structure: bonds 0.02 Å shorter moved one molecule's Hf 4f by 0.22 eV.", "substrate": {"about": "Its own lines are of a hole on one atom near the clean slab's middle, which is only 2 Å under its outermost atoms, moved by their initial-state shifts to the mean of that element's atoms there.", "binding_energy_eV": {"Mg 2p3/2": {"r²SCAN": 53.14, "HSE06": 53.14, "PBEsol": 53.01}, "O 1s": {"r²SCAN": 533.87, "HSE06": 533.69, "PBEsol": 534.04}}, "electronic_permittivity_in_the_slab's_middle_in_r²SCAN": 3.1, "change_of_the_vacuum_level_from_the_clean_face's_in_r²SCAN_eV": 0.96}, "lines": [{"line": "F 1s", "atom": "F1", "which_is": "F in Hhfac, bonded to C, and to Mg of the surface", "atoms_like_it_with_itself": 1, "bond_lengths_ang": {"C": [1.37], "surface Mg": [2.26]}, "height_over_the_clean_face's_outermost_heavy_atom_ang": 2.3, "binding_energy_eV": {"r²SCAN": 692.85, "HSE06": 692.82, "PBEsol": 692.78}, "shifts": [{"from": "free Hhfac's F bonded to C (the mean of 3 such atoms, at 694.56 eV in r²SCAN, which lie from 694.52 to 694.63)", "eV": {"r²SCAN": -1.71, "HSE06": -1.77, "PBEsol": -1.74}, "initial-state_part_in_r²SCAN_eV": -0.51, "final-state_part_in_r²SCAN_eV": -1.2}], "in_r²SCAN": {"bader_charge_without_and_with_the_hole_e": [-0.69, 0.03], "species'_gain_of_bader_electrons_with_the_hole": 0.11, "correction_for_the_hole's_images_already_included_eV": 2.22}}, {"line": "O 1s", "atom": "O2", "which_is": "O in Hhfac, bonded to H and C, and to Mg of the surface", "atoms_like_it_with_itself": 1, "bond_lengths_ang": {"H": [1.07], "C": [1.39], "surface Mg": [2.08]}, "hydrogen_bonds": ["donated to O, 1.39 Å from the H"], "height_over_the_clean_face's_outermost_heavy_atom_ang": 2.1, "binding_energy_eV": {"r²SCAN": 536.92, "HSE06": 536.86, "PBEsol": 536.95}, "shifts": [{"from": "the substrate's own line", "eV": {"r²SCAN": 3.05, "HSE06": 3.17, "PBEsol": 2.91}, "initial-state_part_in_r²SCAN_eV": 2.28, "final-state_part_in_r²SCAN_eV": 0.77}, {"from": "free Hhfac's O bonded to H and C", "eV": {"r²SCAN": -3.51, "HSE06": -3.55, "PBEsol": -3.45}, "initial-state_part_in_r²SCAN_eV": -2.59, "final-state_part_in_r²SCAN_eV": -0.92}], "in_r²SCAN": {"bader_charge_without_and_with_the_hole_e": [-1.27, -0.73], "species'_gain_of_bader_electrons_with_the_hole": 0.21, "correction_for_the_hole's_images_already_included_eV": 2.18}}, {"line": "C 1s", "atom": "C3", "which_is": "C in Hhfac, bonded to O and 2 C, and to O of the surface", "atoms_like_it_with_itself": 1, "bond_lengths_ang": {"O": [1.39], "C": [1.5, 1.54], "surface O": [1.45]}, "height_over_the_clean_face's_outermost_heavy_atom_ang": 1.9, "binding_energy_eV": {"r²SCAN": 293.1, "HSE06": 293.2, "PBEsol": 293.04}, "shifts": [{"from": "free Hhfac's C bonded to O and 2 C (the one at 294.33 eV in r²SCAN, 1.31, 1.36 and 1.52 Å from its heavy neighbours)", "eV": {"r²SCAN": -1.23, "HSE06": -1.28, "PBEsol": -1.22}, "initial-state_part_in_r²SCAN_eV": -0.46, "final-state_part_in_r²SCAN_eV": -0.77}], "in_r²SCAN": {"bader_charge_without_and_with_the_hole_e": [1.09, -0.05], "species'_gain_of_bader_electrons_with_the_hole": 0.56, "correction_for_the_hole's_images_already_included_eV": 2.18}}, {"line": "C 1s", "atom": "C4", "which_is": "C in Hhfac, bonded to H and 2 C, and to Mg of the surface", "atoms_like_it_with_itself": 1, "bond_lengths_ang": {"H": [1.08], "C": [1.38, 1.5], "surface Mg": [2.39]}, "height_over_the_clean_face's_outermost_heavy_atom_ang": 2.3, "binding_energy_eV": {"r²SCAN": 288.59, "HSE06": 288.57, "PBEsol": 288.68}, "shifts": [{"from": "free Hhfac's C bonded to H and 2 C", "eV": {"r²SCAN": -3.2, "HSE06": -3.27, "PBEsol": -3.13}, "initial-state_part_in_r²SCAN_eV": -2.09, "final-state_part_in_r²SCAN_eV": -1.11}], "in_r²SCAN": {"bader_charge_without_and_with_the_hole_e": [-0.1, -1.27], "species'_gain_of_bader_electrons_with_the_hole": 0.18, "correction_for_the_hole's_images_already_included_eV": 2.24}}, {"line": "F 1s", "atom": "F5", "which_is": "F in Hhfac, bonded to C", "atoms_like_it_with_itself": 3, "bond_lengths_ang": {"C": [1.37]}, "height_over_the_clean_face's_outermost_heavy_atom_ang": 2.5, "binding_energy_eV": {"r²SCAN": 692.21, "HSE06": 692.19, "PBEsol": 692.16}, "shifts": [{"from": "free Hhfac's F bonded to C (the mean of 3 such atoms, at 694.42 eV in r²SCAN)", "eV": {"r²SCAN": -2.21, "HSE06": -2.29, "PBEsol": -2.21}, "initial-state_part_in_r²SCAN_eV": -1.1, "final-state_part_in_r²SCAN_eV": -1.11}], "in_r²SCAN": {"bader_charge_without_and_with_the_hole_e": [-0.68, 0.04], "species'_gain_of_bader_electrons_with_the_hole": 0.1, "range_of_the_like_atoms'_initial-state_shifts_from_this_one_eV": [-0.13, 0.03], "correction_for_the_hole's_images_already_included_eV": 2.27}}, {"line": "F 1s", "atom": "F6", "which_is": "F in Hhfac, bonded to C", "atoms_like_it_with_itself": 2, "bond_lengths_ang": {"C": [1.32]}, "height_over_the_clean_face's_outermost_heavy_atom_ang": 4.0, "binding_energy_eV": {"r²SCAN": 693.08, "HSE06": 693.05, "PBEsol": 693.04}, "shifts": [{"from": "free Hhfac's F bonded to C (the mean of 3 such atoms, at 694.56 eV in r²SCAN, which lie from 694.52 to 694.63)", "eV": {"r²SCAN": -1.48, "HSE06": -1.53, "PBEsol": -1.48}, "initial-state_part_in_r²SCAN_eV": -0.74, "final-state_part_in_r²SCAN_eV": -0.74}], "in_r²SCAN": {"bader_charge_without_and_with_the_hole_e": [-0.65, 0.08], "species'_gain_of_bader_electrons_with_the_hole": 0.17, "range_of_the_like_atoms'_initial-state_shifts_from_this_one_eV": [0.0, 0.18], "correction_for_the_hole's_images_already_included_eV": 2.37}}, {"line": "O 1s", "atom": "O7", "which_is": "O in Hhfac, bonded to C", "atoms_like_it_with_itself": 1, "bond_lengths_ang": {"C": [1.27]}, "hydrogen_bonds": ["accepted from O, 1.39 Å from the H"], "height_over_the_clean_face's_outermost_heavy_atom_ang": 3.1, "binding_energy_eV": {"r²SCAN": 535.69, "HSE06": 535.56, "PBEsol": 535.76}, "shifts": [{"from": "the substrate's own line", "eV": {"r²SCAN": 1.82, "HSE06": 1.87, "PBEsol": 1.72}, "initial-state_part_in_r²SCAN_eV": 1.51, "final-state_part_in_r²SCAN_eV": 0.31}, {"from": "free Hhfac's O bonded to C", "eV": {"r²SCAN": -3.21, "HSE06": -3.35, "PBEsol": -3.18}, "initial-state_part_in_r²SCAN_eV": -2.35, "final-state_part_in_r²SCAN_eV": -0.86}], "in_r²SCAN": {"bader_charge_without_and_with_the_hole_e": [-1.2, -0.7], "species'_gain_of_bader_electrons_with_the_hole": 0.16, "correction_for_the_hole's_images_already_included_eV": 2.25}}, {"line": "C 1s", "atom": "C8", "which_is": "C in Hhfac, bonded to 3 F and C", "atoms_like_it_with_itself": 1, "bond_lengths_ang": {"F": [1.33, 1.34, 1.37], "C": [1.53]}, "height_over_the_clean_face's_outermost_heavy_atom_ang": 3.3, "doubt": "Its energy was slow to settle, probably as electrons drifted into a level that the hole pulls down. So every functional's value may include some or all of that transfer, and a measured line may be split, or lie higher. ", "binding_energy_eV": {"r²SCAN": 296.56, "HSE06": 296.81, "PBEsol": 296.35}, "shifts": [{"from": "free Hhfac's C bonded to 3 F and C (the one at 298.76 eV in r²SCAN, 1.32, 1.34, 1.35 and 1.54 Å from its heavy neighbours)", "eV": {"r²SCAN": -2.2, "HSE06": -2.24, "PBEsol": -2.2}, "initial-state_part_in_r²SCAN_eV": -1.26, "final-state_part_in_r²SCAN_eV": -0.94}], "in_r²SCAN": {"bader_charge_without_and_with_the_hole_e": [1.78, 0.86], "species'_gain_of_bader_electrons_with_the_hole": 0.14, "correction_for_the_hole's_images_already_included_eV": 2.31}}, {"line": "C 1s", "atom": "C9", "which_is": "C in Hhfac, bonded to 3 F and C", "atoms_like_it_with_itself": 1, "bond_lengths_ang": {"F": [1.32, 1.36, 1.37], "C": [1.54]}, "height_over_the_clean_face's_outermost_heavy_atom_ang": 2.7, "doubt": "Its energy was slow to settle, probably as electrons drifted into a level that the hole pulls down. So every functional's value may include some or all of that transfer, and a measured line may be split, or lie higher. ", "binding_energy_eV": {"r²SCAN": 296.83, "HSE06": 297.06, "PBEsol": 296.63}, "shifts": [{"from": "free Hhfac's C bonded to 3 F and C (the one at 299.11 eV in r²SCAN, 1.34, 1.34, 1.34 and 1.52 Å from its heavy neighbours)", "eV": {"r²SCAN": -2.28, "HSE06": -2.3, "PBEsol": -2.26}, "initial-state_part_in_r²SCAN_eV": -1.15, "final-state_part_in_r²SCAN_eV": -1.13}], "in_r²SCAN": {"bader_charge_without_and_with_the_hole_e": [1.78, 0.88], "species'_gain_of_bader_electrons_with_the_hole": 0.19, "correction_for_the_hole's_images_already_included_eV": 2.25}}, {"line": "C 1s", "atom": "C10", "which_is": "C in Hhfac, bonded to O and 2 C", "atoms_like_it_with_itself": 1, "bond_lengths_ang": {"O": [1.27], "C": [1.38, 1.53]}, "height_over_the_clean_face's_outermost_heavy_atom_ang": 2.9, "doubt": "Its energy was slow to settle, probably as electrons drifted into a level that the hole pulls down. So every functional's value may include some or all of that transfer, and a measured line may be split, or lie higher. ", "binding_energy_eV": {"r²SCAN": 291.3, "HSE06": 291.46, "PBEsol": 291.23}, "shifts": [{"from": "free Hhfac's C bonded to O and 2 C (the one at 294.47 eV in r²SCAN, 1.23, 1.43 and 1.54 Å from its heavy neighbours)", "eV": {"r²SCAN": -3.17, "HSE06": -3.27, "PBEsol": -3.13}, "initial-state_part_in_r²SCAN_eV": -2.12, "final-state_part_in_r²SCAN_eV": -1.05}], "in_r²SCAN": {"bader_charge_without_and_with_the_hole_e": [0.78, -0.37], "species'_gain_of_bader_electrons_with_the_hole": 0.21, "correction_for_the_hole's_images_already_included_eV": 2.24}}, {"line": "Mg 2p3/2", "atom": "Mg11", "which_is": "surface Mg bonded to 5 O, and to O of the species", "atoms_like_it_with_itself": 1, "bond_lengths_ang": {"O": [2.0, 2.11, 2.13, 2.15, 2.33], "species O": [2.08]}, "height_over_the_clean_face's_outermost_heavy_atom_ang": 0.1, "binding_energy_eV": {"r²SCAN": 53.76, "HSE06": 53.81, "PBEsol": 53.62}, "shifts": [{"from": "the substrate's own line", "eV": {"r²SCAN": 0.62, "HSE06": 0.67, "PBEsol": 0.61}, "initial-state_part_in_r²SCAN_eV": 0.41, "final-state_part_in_r²SCAN_eV": 0.21}], "in_r²SCAN": {"bader_charge_without_and_with_the_hole_e": [1.68, 2.29], "correction_for_the_hole's_images_already_included_eV": 1.96}}, {"line": "O 1s", "atom": "O12", "which_is": "surface O bonded to 4 Mg, and to C of the species", "atoms_like_it_with_itself": 1, "bond_lengths_ang": {"Mg": [2.2, 2.27, 2.28, 2.33], "species C": [1.45]}, "height_over_the_clean_face's_outermost_heavy_atom_ang": 0.5, "binding_energy_eV": {"r²SCAN": 536.15, "HSE06": 536.07, "PBEsol": 536.22}, "shifts": [{"from": "the substrate's own line", "eV": {"r²SCAN": 2.28, "HSE06": 2.38, "PBEsol": 2.18}, "initial-state_part_in_r²SCAN_eV": 2.27, "final-state_part_in_r²SCAN_eV": 0.01}], "in_r²SCAN": {"bader_charge_without_and_with_the_hole_e": [-1.37, -0.81], "correction_for_the_hole's_images_already_included_eV": 2.07}}, {"line": "Mg 2p3/2", "atom": "Mg13", "which_is": "surface Mg bonded to 5 O, and to C of the species", "atoms_like_it_with_itself": 1, "bond_lengths_ang": {"O": [2.0, 2.1, 2.11, 2.12, 2.27], "species C": [2.39]}, "height_over_the_clean_face's_outermost_heavy_atom_ang": 0.0, "binding_energy_eV": {"r²SCAN": 53.68, "HSE06": 53.71, "PBEsol": 53.52}, "shifts": [{"from": "the substrate's own line", "eV": {"r²SCAN": 0.53, "HSE06": 0.57, "PBEsol": 0.51}, "initial-state_part_in_r²SCAN_eV": 0.49, "final-state_part_in_r²SCAN_eV": 0.04}], "in_r²SCAN": {"bader_charge_without_and_with_the_hole_e": [1.67, 2.24], "correction_for_the_hole's_images_already_included_eV": 1.98}}, {"line": "Mg 2p3/2", "atom": "Mg14", "which_is": "surface Mg bonded to 5 O, and to F of the species", "atoms_like_it_with_itself": 1, "bond_lengths_ang": {"O": [2.01, 2.09, 2.1, 2.12, 2.28], "species F": [2.26]}, "height_over_the_clean_face's_outermost_heavy_atom_ang": 0.0, "binding_energy_eV": {"r²SCAN": 54.14, "HSE06": 54.21, "PBEsol": 53.99}, "shifts": [{"from": "the substrate's own line", "eV": {"r²SCAN": 1.0, "HSE06": 1.07, "PBEsol": 0.98}, "initial-state_part_in_r²SCAN_eV": 0.76, "final-state_part_in_r²SCAN_eV": 0.24}], "in_r²SCAN": {"bader_charge_without_and_with_the_hole_e": [1.68, 2.28], "correction_for_the_hole's_images_already_included_eV": 1.95}}], "agreement_of_the_functionals": {"shifts_whose_sign_they_agree_on": 16, "shifts_whose_sign_they_disagree_on": 0, "their_mean_span": "0.11 eV, or 5% of the shifts' mean size"}, "clean_face's_top_atoms'_binding_energies_in_r²SCAN_eV": ["O bonded to 5 Mg, 0.0 Å deep: 533.71", "Mg bonded to 5 O, 0.0 Å deep: 53.87"], "structure": {"about": "In Å, with z along the outward normal. The atoms with lines are numbered, and the rest of the species and the slab's nearest atoms follow.", "cell_ang": [[11.866, 0.0, 0.0], [0.0, 11.866, 0.0], [0.0, 0.0, 19.0]], "atoms": ["F1 0.00 0.00 0.00", "O2 -2.76 0.05 -0.21", "C3 -2.02 1.22 -0.38", "C4 -2.80 2.42 0.07", "F5 -6.00 3.52 0.26", "F6 -0.90 0.95 1.72", "O7 -4.67 1.15 0.79", "C8 -4.86 3.48 1.02", "C9 -0.72 1.09 0.42", "C10 -4.04 2.25 0.62", "Mg11 -3.20 -0.35 -2.20", "O12 -1.60 1.30 -1.77", "Mg13 -3.22 2.82 -2.25", "Mg14 -0.07 -0.32 -2.24", "F -4.23 4.65 0.83", "F -5.25 3.43 2.29", "F 0.07 2.18 0.22", "H -2.30 3.38 0.10", "H -3.66 0.34 0.29", "O -4.63 -1.75 -2.29", "O -4.62 4.25 -2.32", "O 1.36 -1.74 -2.28", "O -1.62 -1.73 -2.31", "O 1.33 1.25 -2.30", "O -4.61 1.25 -2.32", "O -3.09 2.71 -4.36", "O -0.18 -0.21 -4.35", "O -1.62 4.22 -2.28", "O -3.09 -0.22 -4.35", "Mg -0.07 2.80 -2.25", "Mg -6.10 2.74 -2.27", "Mg -1.65 1.24 -4.49", "Mg -3.12 -3.22 -2.31", "Mg -3.13 5.71 -2.31", "Mg -0.15 -3.22 -2.32", "Mg -6.10 -0.23 -2.30", "Mg 2.83 -0.24 -2.31", "Mg -4.62 4.22 -4.39", "Mg 1.34 -1.73 -4.39", "Mg -4.61 -1.72 -4.39", "Mg -4.61 1.24 -4.37", "Mg -1.64 -1.72 -4.37", "Mg -1.64 4.21 -4.37"]}, "run_times": ["the ground state of a slab in VASP, in PBEsol and then r²SCAN and then HSE06, with its answer to a field (111 atoms): 704 s on 16 vCPUs (AMD EPYC).", "a core hole of a slab in VASP, in PBEsol and then r²SCAN and then HSE06, 14 runs (111 atoms): 321 to 835 s each on 16 vCPUs (AMD EPYC, Intel Xeon)."]}